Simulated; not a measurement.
{"formula": "FrLuPo2", "space_group": "R-3m", "property": "refractive index and optical absorption", "method": {"name": "r²SCAN with spin–orbit coupling, by independent particles, with the shift that would give HSE06's gap without the coupling, and without excitons, local fields or phonons", "program": "dft", "known_error": "In our tests it missed 15 measured gaps of compounds of Tl, Pb or Bi by 0.4 eV on average, mostly too low, and eight refractive indices were 4% too high."}, "notes": ["Each transition is smeared by 0.1 eV, which limits how well an onset is placed.", "The remaining notes are on the crystal's structure and ground state.", "Nearly all the compounds of Fr and Po from which the hull is built are copies of like elements' compounds, so a missing competing phase is likelier than usual.", "The ground state's two gaps alone don't show whether spin–orbit coupling has inverted the bands.", "Without spin–orbit coupling, the gap in r²SCAN+rVV10 of a compound of Pb, Bi or Po can be far wider than the real one, as it is in PbTe and Bi₂Te₃.", "With spin–orbit coupling a gap in r²SCAN+rVV10 is usually too narrow, unless the bands are inverted, so it needn't be nearer the real one than the gap without."], "values": {"refractive_index_at_long_wavelengths": 2.87, "electronic_permittivity": 8.24, "refractive_index_at_589_nm": 3.54, "refractive_index_at_589_nm_by_polarisation": {"across c": 3.8, "along c": 2.94}, "birefringence_at_long_wavelengths": 0.103, "birefringence_at_589_nm": 0.864, "abbe_number": null, "onset_of_direct_absorption_at_1_per_μm_eV": 1.13, "onset_above_band_gap_eV": 0.38, "onset_of_direct_absorption_at_10_per_μm_eV": 1.91, "direct_absorption_at_589_nm_per_μm": 24, "efficiency_of_an_ideal_solar_cell_0.5_μm_thick_by_direct_absorption_percent": 19.3}, "structure": {"cell": {"a": 4.536, "c": 27.567}, "sites": [["Fr", "3a", 0, 0, 0], ["Lu", "3b", 0, 0, 0.5], ["Po", "6c", 0, 0, 0.2289]], "relaxed_in": "r²SCAN+rVV10", "starting_structure": "a guess, made by putting other elements into another crystal's structure, with its cell estimated from like compounds, by learned potentials and a fit to DFT's volumes"}, "ground_state": {"method": "r²SCAN+rVV10", "program": "dft", "energy_above_hull_meV_per_atom": 0, "magnetic_order": "none"}, "notes_on_the_results": {"notes": ["Every transition is moved up by 0.16 eV, which without the coupling would make the least direct gap 1.56 eV, as in HSE06. The coupling narrows r²SCAN's least direct gap by 0.81 eV, to 0.59 eV, which the shift makes 0.76 eV. It narrows r²SCAN's band gap by 0.81 eV, and the same change turns the 1.56 eV in HSE06 into 0.75 eV.", "Direct absorption that is under 1 per μm, but can still matter in a thick piece, begins at the least direct gap of 0.76 eV.", "Some polarisation reaches 1 per μm at 1.09 eV, and at 1.53 eV all of them do, a spread of 0.44 eV. By axis, it is first reached at 1.53 eV across c and 1.09 eV along c.", "Up to 8 eV, the mean ε₂, smoothed by 0.1 eV, has peaks of 8.2 at 2.3 eV and 7.9 at 5.5 eV.", "Light of 589 nm lies above the direct gap, so the index there is the real part of a complex one, which we haven't tested and which can change fast with the wavelength. The mean index doesn't rise from 656 nm to 486, where it is 3.66 and 2.72, so it has no Abbe number.", "Sunlight (AM1.5G) offers 57.6 mA/cm² above the band gap of 0.75 eV, of which a film 500 nm thick on a mirror, with no reflection at its front, absorbs 44.9. With only the radiative loss of a perfect absorber with that gap, a film's efficiency would be 19.3%.", "Without the coupling, by the same functional and shift, absorption would reach 1 per μm at 1.94 eV, which is 0.38 eV above its band gap of 1.56 eV; the spread between polarisations would be 0.42 eV; at 589 nm the absorption would be 2.2 per μm and the index 3.23; a film's efficiency would be 22.2%.", "HSE06's own gap with the coupling is 0.64 eV, where this spectrum takes 0.75."]}, "run_times": {"this_property": ["r²SCAN single point, 2 runs (4 atoms): 5 s (50 k-points) and 24 s (256 k-points) on 4 vCPUs (Intel Xeon).", "r²SCAN single point with band energies, 2 runs (4 atoms, 50 k-points): 13 s (bands at 13 k-points) and 18 s (bands at 48 k-points) on 4 vCPUs (Intel Xeon).", "HSE06 single point with band energies (4 atoms, 100 k-points, bands at 2 k-points): 42 s on 16 vCPUs (Intel Xeon).", "r²SCAN+SOC single point with band energies (4 atoms, 50 k-points, with a search for the band edges over many further k-points): 26 s on 16 vCPUs (AMD EPYC).", "r²SCAN+SOC single point with independent-particle optics (4 atoms, 392 k-points, 10,584-point k-mesh for the optics, 66 empty bands): 24 min on 32 vCPUs (Intel Xeon).", "r²SCAN single point with independent-particle optics (4 atoms, 392 k-points, 10,584-point k-mesh for the optics, 33 empty bands): 3.0 min on 16 vCPUs (Intel Xeon).", "r²SCAN single point with independent-particle optics (4 atoms, 100 k-points, 33 empty bands, k·p interpolation between the k-points): 9.9 min on 4 vCPUs (Intel Xeon).", "Together these used 15 vCPU-hours."]}}